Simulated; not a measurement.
{"formula": "Ba2Ti13O22", "space_group": "P2_1", "property": "pair of antisites", "of": {"defect": "Ba and Ti on each other's sites", "charge": 0}, "method": {"name": "r²SCAN+U (U = 1.4 eV on Ti) supercell, relaxed in a fixed cell", "program": "dft", "known_error": "It wasn't checked against measurement; in our tests larger cells changed it by up to 0.52 eV, and may change it by more where the two atoms aren't neighbours or leave their sites."}, "notes": ["Only the neutral defect was calculated, though in a crystal with a gap a charged one may cost less.", "An element's sites are numbered in the order in which the structure lists them.", "The remaining notes are on the crystal's structure and ground state.", "r²SCAN+U can choose the wrong magnetic order, or give one to a crystal that really has none.", "A U can give moments to a compound with one d electron that really has none, as it does the metal SrVO₃, and VO₂, whose ions really pair.", "With a U, an order of the d orbitals can distort a crystal far more than it really does."], "caution": "Some of these results are doubtful; see the notes after them.", "structure": {"cell": {"a": 7.821, "b": 14.127, "c": 7.827, "beta": 98.16}, "sites": [["Ba", "2a", 0.0784, 0, 0.0786], ["Ba", "2a", 0.4183, 0.826, 0.4208], ["Ti", "2a", 0.0094, 0.9139, 0.4899], ["Ti", "2a", 0.062, 0.2312, 0.3106], ["Ti", "2a", 0.0839, 0.749, 0.0792], ["Ti", "2a", 0.1803, 0.2634, 0.6845], ["Ti", "2a", 0.1818, 0.0663, 0.6803], ["Ti", "2a", 0.1908, 0.5938, 0.4406], ["Ti", "2a", 0.2539, 0.4142, 0.2514], ["Ti", "2a", 0.3108, 0.7617, 0.8124], ["Ti", "2a", 0.3133, 0.2335, 0.0462], ["Ti", "2a", 0.3193, 0.5653, 0.8133], ["Ti", "2a", 0.4144, 0.0769, 0.4168], ["Ti", "2a", 0.4464, 0.5948, 0.1909], ["Ti", "2a", 0.4877, 0.9122, 0.0107], ["O", "2a", 0.0309, 0.8381, 0.2769], ["O", "2a", 0.0369, 0.1631, 0.5359], ["O", "2a", 0.0379, 0.4944, 0.2917], ["O", "2a", 0.113, 0.3126, 0.0996], ["O", "2a", 0.1236, 0.6652, 0.8641], ["O", "2a", 0.1253, 0.1682, 0.878], ["O", "2a", 0.138, 0.8188, 0.6476], ["O", "2a", 0.149, 0.5089, 0.6418], ["O", "2a", 0.2084, 0.3355, 0.4575], ["O", "2a", 0.2303, 0.9911, 0.4686], ["O", "2a", 0.2539, 0.6701, 0.2518], ["O", "2a", 0.2564, 0.1533, 0.2595], ["O", "2a", 0.2675, 0.8363, 0.0279], ["O", "2a", 0.2972, 0.4933, 0.041], ["O", "2a", 0.3552, 0.01, 0.8548], ["O", "2a", 0.3613, 0.3218, 0.845], ["O", "2a", 0.3747, 0.6585, 0.6224], ["O", "2a", 0.3765, 0.1591, 0.6265], ["O", "2a", 0.4087, 0.513, 0.4049], ["O", "2a", 0.4631, 0.993, 0.23], ["O", "2a", 0.4653, 0.332, 0.2044], ["O", "2a", 0.4677, 0.6653, 0.9626]], "relaxed_in": "r²SCAN+U (U = 1.4 eV on Ti)", "starting_structure": "a measured one from the Crystallography Open Database"}, "values": {"energy_to_exchange_two_nearby_atoms_eV": null}, "ground_state": {"method": "r²SCAN+U", "program": "dft", "energy_above_hull_meV_per_atom": 0, "magnetic_order": "antiferromagnetic"}, "notes_on_the_results": {"notes": ["Those differ slightly, which adds to the error of any difference between the runs, and can by itself fail a check.", "Its energy isn't settled. The relaxation of one of its forms didn't finish, and that may lie lower than the rest. In a supercell of 148 atoms that repeats every 10.2 Å, the calculation gave 5.90 eV for the exchange of Ba1–Ti10 (3.46 Å). Relaxed again without the swap, the supercell stays 0.07 eV above the undistorted crystal, so the swap is set against the undistorted one, with only 0.05 eV taken off for that. The cell's net moment changed by 4.00 μB. A lone swap's energy in this crystal may be very different, so nothing here counts as a value. A learned potential (PET-OMat) finds the crystal itself ready to distort, which may be its own error, so DFT started from the undistorted crystal. Other minima weren't looked for, and one may be lower. Ba1–Ti13 (3.54 Å), Ba1–Ti7 (3.60 Å), Ba2–Ti7 (3.58 Å), Ba1–Ti1 (3.55 Å) and another Ba1–Ti7 (3.60 Å) don't count, since on relaxing one of the two atoms goes back to its own site. But the exchange of Ba1–Ti13 (3.54 Å) then leaves another defect, with an atom of Ti 2.5 Å from the nearest Ti site. That takes only about 3.9 eV, on the relaxation's k-points and with no further check, so the crystal may disorder more easily than its swap suggests.", "The remaining notes are on the crystal's structure and ground state.", "The crystal's relaxation began in space group Cmce with 74 atoms in the primitive cell, and didn't keep that symmetry.", "The lowest calculated mixture of competing phases rests on the fitted energy of Ti, with which that metal's compounds are usually off by 0.1 eV for each of its atoms, and seldom by over 0.3. Alloys and other metal-rich compounds of Ti are left out in r²SCAN+U, and one of them might lower the mixture.", "Against the structure on which the magnetic orders were first compared, the lowest one's relaxation shifts atoms by up to 0.16 Å."]}, "run_times": {"this_property": ["Choice of a supercell, 2 runs: 1 to 2 s each on 16 vCPUs (AMD EPYC).", "The learned potential PET-OMat, relaxations of a supercell with an antisite pair, 2 runs (148 atoms): 2.0 min (8 defect positions) and 3.4 min (36 defect positions) on 16 vCPUs (AMD EPYC).", "r²SCAN+U relaxation in a fixed cell, unconverged (148 atoms, 8 k-points, spin-polarised, 62 steps): 86 min on 16 vCPUs (AMD EPYC).", "r²SCAN+U relaxation in a fixed cell, 50 runs (148 atoms, 8 k-points, spin-polarised): from 9.2 min (10 steps) to 97 min (50 steps) on 16 vCPUs, summing to 28 h.", "r²SCAN+U relaxation in a fixed cell (148 atoms, 8 k-points, spin-polarised, 34 steps): 35 min on 32 vCPUs (AMD EPYC).", "r²SCAN+U single point (148 atoms, 8 k-points, spin-polarised): 10 min on 32 vCPUs (AMD EPYC).", "r²SCAN+U single point, 38 runs (spin-polarised): from 69 s (74 atoms, 16 k-points) to 36 min (148 atoms, 24 k-points) on 16 vCPUs, summing to 4.5 h.", "r²SCAN+U single point, 8 runs (148 atoms, 8 k-points, spin-polarised): 13 min to 1.7 h each on 32 vCPUs, summing to 3.8 h.", "r²SCAN+U relaxation in a fixed cell, with its SCF unconverged, 9 runs (148 atoms, 8 k-points, spin-polarised): from 29 min to 2.4 h (5 steps) on 32 vCPUs, summing to 9.1 h.", "r²SCAN+U relaxation in a fixed cell, out of memory, 4 runs (148 atoms, 8 k-points, spin-polarised): 21 to 51 s each on 32 vCPUs (AMD EPYC), summing to 2.0 min.", "r²SCAN+U single point, with its SCF unconverged (148 atoms, 8 k-points, spin-polarised): 31 min on 32 vCPUs (AMD EPYC).", "r²SCAN+U relaxation in a fixed cell (148 atoms, 8 k-points, spin-polarised, 13 steps): 15 h on 32 vCPUs (Intel Xeon).", "Together these used 1480 vCPU-hours.", "Its runs, timed or not, include those on the perfect crystal."]}}